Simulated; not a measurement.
{"formula": "BiSnMoO6", "space_group": "P4_2nm", "property": "band gap and magnetic moments under pressure", "method": {"name": "r²SCAN+U (U = 2.7 eV on Mo), from cells of slightly less and more volume with the shape and atoms relaxed, at 0 K", "program": "dft", "known_error": "In our tests of r²SCAN on nine mostly stiff crystals without moments, the gap's dE/d ln V was on average 1.0 eV from the measured one and its dE/dP 7 meV per GPa, though a soft crystal's error per GPa can be many times that, and those tests say nothing of a magnet's slopes."}, "notes": ["The slopes leave out spin–orbit coupling, which can change them.", "The remaining notes are on the crystal's structure and ground state.", "The gap in r²SCAN+U may be too narrow, but a U on Mo or W can also open a gap in a crystal that is really a metal.", "r²SCAN+U can choose the wrong magnetic order, or give one to a crystal that really has none.", "A U can give moments to a compound with one d electron that really has none, as it does the metal SrVO₃, and VO₂, whose ions really pair."], "caution": "Some of these results are doubtful; see the notes after them.", "values": {"gap_slope_with_pressure_meV_per_GPa": -42.0, "gap_slope_with_log_volume_eV": 7.26, "least_direct_gap_slope_with_log_volume_eV": null, "log_moment_slope_with_log_volume": 0.3, "hydrostatic_bulk_modulus_GPa": 173}, "structure": {"cell": {"a": 4.886, "c": 9.949}, "sites": [["Bi", "2a", 0, 0, 0], ["Sn", "2a", 0, 0, 0.3418], ["Mo", "2a", 0, 0, 0.671], ["O", "4c", 0.1737, 0.1737, 0.5137], ["O", "4c", 0.2048, 0.2048, 0.8279], ["O", "4c", 0.2288, 0.2288, 0.1981]], "relaxed_in": "r²SCAN+U (U = 2.7 eV on Mo)", "starting_structure": "a calculated one from the Alexandria database"}, "ground_state": {"method": "r²SCAN+U", "program": "dft", "energy_above_hull_meV_per_atom": 120, "band_gap_eV": 1.21, "band_gap_with_spin_orbit_eV": 1.15, "magnetic_order": "ferromagnetic"}, "notes_on_the_results": {"notes": ["With 2% less and more volume (steps of 0.02 in ln V), and the shape and atoms relaxed, in the same magnetic order, the pressure changes by +3.65 and −3.27 GPa, which is a bulk modulus of 173 GPa. Each 1% of volume changes a by 0.36% and c by 0.28%.", "The r²SCAN+U gap changes by −142 meV when squeezed and by +149 meV when stretched, so dE/d ln V is 7.26 eV and dE/dP is −42.0 meV per GPa.", "The least direct gap changes by −127 meV when squeezed and by +95 meV when stretched. Those make no single slope. The squeezed side alone gives a dE/d ln V of 6.36 eV and the stretched side 4.75, and neither counts as a result.", "The integral of the spin density's size, which is 0.14 μB per atom, changes by −0.56% when squeezed and by +0.66% when stretched, so d ln m/d ln V is 0.30. The net moment doesn't change.", "The remaining notes are on the crystal's structure and ground state.", "The gap depends on the magnetic order: on the k-points of the final runs in r²SCAN+U, an order with opposed spins at +5.1 meV per Mo has a gap about 0.4 eV wider than the given order's."]}, "run_times": {"this_property": ["r²SCAN+U relaxation in a fixed cell, 5 runs (18 atoms, 192 k-points, spin-polarised): from 29 s (2 steps) to 2.0 min (6 steps) on 16 vCPUs (Intel Xeon), summing to 4.9 min.", "r²SCAN+U single point with band energies, 3 runs (18 atoms, 192 k-points, bands at 24 k-points, spin-polarised): 25 to 29 s each on 16 vCPUs (Intel Xeon), summing to 79 s.", "Together these used 1.7 vCPU-hours."]}}